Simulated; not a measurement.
{"formula": "C16H19ClO2S", "space_group": "P-1", "property": "band gap", "method": {"name": "HSE06, without phonons or spin–orbit coupling, but for the values that name the coupling", "program": "dft", "known_error": "In our tests on crystals of molecules or rare-gas atoms, HSE06's gap was 2 to 4.6 eV narrower than our G₀W₀'s and 3.8 narrower than one measured band gap, though 0.3 above one edge of absorption."}, "notes": ["Coordinates of k are in the reciprocal axes of the conventional cell."], "structure": {"cell": {"a": 5.741, "b": 11.396, "c": 12.201, "alpha": 68.21, "beta": 77.19, "gamma": 83.37}, "sites": [["C", "2i", 0.0044, 0.3381, 0.3406], ["C", "2i", 0.0702, 0.6457, 0.0079], ["C", "2i", 0.0752, 0.1888, 0.7661], ["C", "2i", 0.0962, 0.4484, 0.3372], ["C", "2i", 0.1228, 0.2645, 0.2757], ["C", "2i", 0.171, 0.2143, 0.6329], ["C", "2i", 0.2145, 0.0915, 0.6073], ["C", "2i", 0.2448, 0.0992, 0.8428], ["C", "2i", 0.2835, 0.9764, 0.8172], ["C", "2i", 0.2994, 0.6509, 0.9238], ["C", "2i", 0.3164, 0.4914, 0.2652], ["C", "2i", 0.3431, 0.307, 0.2023], ["C", "2i", 0.3814, 0.999, 0.6846], ["C", "2i", 0.4299, 0.4186, 0.1983], ["C", "2i", 0.4285, 0.606, 0.2594], ["C", "2i", 0.4758, 0.7364, 0.8776], ["H", "2i", -0.0049, 0.5002, 0.3921], ["H", "2i", 0.0801, 0.3425, 0.0372], ["H", "2i", 0.0564, 0.7219, 0.0429], ["H", "2i", 0.0494, 0.1787, 0.2814], ["H", "2i", 0.053, 0.5553, 0.0829], ["H", "2i", 0.0423, 0.0477, 0.6269], ["H", "2i", 0.0999, 0.8538, 0.2066], ["H", "2i", 0.0467, 0.2771, 0.579], ["H", "2i", 0.05, 0.278, 0.7825], ["H", "2i", 0.1152, 0.9266, 0.8482], ["H", "2i", 0.1759, 0.0797, 0.9388], ["H", "2i", 0.2898, 0.1104, 0.512], ["H", "2i", 0.3262, 0.6453, 0.3252], ["H", "2i", 0.3389, 0.2639, 0.6055], ["H", "2i", 0.4017, 0.9098, 0.6685], ["H", "2i", 0.3895, 0.4175, 0.7237], ["H", "2i", 0.4182, 0.1426, 0.8205], ["H", "2i", 0.4413, 0.6794, 0.1699], ["H", "2i", 0.4406, 0.9617, 0.3404], ["O", "2i", 0.2744, 0.0804, 0.1312], ["O", "2i", 0.3533, 0.5558, 0.8781], ["S", "2i", 0.4772, 0.8714, 0.9162], ["Cl", "2i", 0.2717, 0.71, 0.5668]], "relaxed_in": "r²SCAN+rVV10", "starting_structure": "a measured one from the Crystallography Open Database"}, "values": {"band_gap_eV": 4.1, "gap_type": "indirect, but nearly direct", "valence_top_at": "zone-boundary point k = (0.5, 0, 0)", "conduction_bottom_at": "zone-boundary point k = (0.5, 0, 0.5)", "least_direct_gap_eV": 4.12, "least_direct_gap_at": "zone-boundary point k = (0.5, 0, 0)", "band_gap_with_spin_orbit_eV": 4.1}, "ground_state": {"method": "r²SCAN+rVV10", "program": "dft", "energy_above_hull_meV_per_atom": 162, "band_gap_eV": 3.24, "magnetic_order": "none"}, "notes_on_the_results": {"notes": ["At their nearest, the two edges' k-points lie 0.28 Å⁻¹ apart.", "Spin–orbit coupling doesn't change the gap in r²SCAN on this structure, and so is taken not to change HSE06's."]}, "run_times": {"this_property": ["HSE06 single point with band energies (78 atoms, 12 k-points, bands at 5 k-points): 50 s on 32 vCPUs (Intel Xeon).", "r²SCAN single point, 2 runs (78 atoms): 17 s (16 k-points) and 29 s (60 k-points) on 16 vCPUs (Intel Xeon).", "r²SCAN single point with band energies, 3 runs (78 atoms, 16 k-points): from 33 s (bands at 30 k-points) to 61 s (bands at 90 k-points) on 16 vCPUs (Intel Xeon), summing to 2.2 min.", "r²SCAN+SOC single point with band energies (78 atoms, 16 k-points, with a search for the band edges over many further k-points): 44 s on 16 vCPUs (Intel Xeon).", "Together these used 86 vCPU-minutes.", "Of these, the runs added for a study of the band edges with spin–orbit coupling (methods run: r²SCAN, r²SCAN+SOC) used 59 vCPU-minutes.", "A calculation may also rest on runs that weren't added for it."]}}